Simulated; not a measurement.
{"formula": "RaGa2Po4", "space_group": "I422", "property": "Bader charges", "method": {"name": "r²SCAN+rVV10, with Bader's analysis of the density", "program": "our DFT code", "known_error": "In our tests on over 100 crystals, our DFT code's and VASP's mean charges of an element differed by 0.01 e in the median, and by about 0.3 e at most, in perchlorates, where our DFT code's match a calculation with all the electrons."}, "notes": ["A Bader charge is not an oxidation state: in a salt it's usually smaller, and in an alloy it also counts how the atoms share the space.", "Our own script averages the atoms' charges, and gives any maximum of the density on a bond between two like atoms of a non-metal or metalloid to those atoms.", "The values leave out spin–orbit coupling.", "The remaining notes are on the crystal's structure and ground state.", "Nearly all the compounds of Po and Ra from which the hull is built are copies of like elements' compounds, so a missing competing phase is likelier than usual.", "Without spin–orbit coupling, the gap in r²SCAN+rVV10 of a compound of Pb, Bi or Po can be far wider than the real one, as it is in PbTe and Bi₂Te₃.", "With spin–orbit coupling a gap in r²SCAN+rVV10 is usually too narrow, so it needn't be nearer the real one than the gap without."], "caution": "The crystal's structure or ground state is in some doubt; see the notes after the results.", "structure": {"cell": {"a": 8.86, "c": 6.893}, "sites": [["Ra", "2a", 0, 0, 0], ["Ga", "4c", 0, 0.5, 0], ["Po", "8j", 0.1701, 0.6701, 0.25]], "relaxed_in": "r²SCAN+rVV10", "starting_structure": "a guess, made by putting other elements into another crystal's structure, with its cell estimated from like compounds, by learned potentials and a fit to DFT's volumes"}, "values": {"mean_charges_e": {"Ra": 1.43, "Ga": 0.53, "Po": -0.62}, "mean_basin_volumes_Å3": {"Ra": 34.1, "Ga": 19.2, "Po": 48.3}}, "ground_state": {"method": "r²SCAN+rVV10", "program": "our DFT code", "energy_above_hull_meV_per_atom": 6, "magnetic_order": "none"}, "notes_on_the_results": {"notes": ["The remaining notes are on the crystal's structure and ground state.", "The crystal lies 6 meV per atom above another structure of this formula, one built by analogy with a form of BaAl₂Te₄, in space group P4/nbm.", "Spin–orbit coupling takes the ground state's density of states at the Fermi level from 0.00 to 0.05 per eV per atom."]}, "run_times": {"this_property": ["Our DFT code, r²SCAN+rVV10 single point with Bader charges (7 atoms, 192 k-points): 55 s on 4 vCPUs (Intel Xeon)."]}}